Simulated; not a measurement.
{"formula": "AgCo2Te4", "space_group": "Fd-3m", "property": "optical response and colour of a metal", "method": {"name": "r²SCAN", "program": "dft", "known_error": "In our tests on 21 metals, its reflectance near 633 nm missed the measured one by 4 percentage points in the median, but by 19 to 28 in copper, TiN and AuAl₂, and in an earlier test by 38 in VN."}, "notes": ["The spectrum is that of independent particles, without local fields or spin–orbit coupling. The free electrons' damping isn't calculated, but taken as 0.1 eV. The transitions between bands are smeared by 0.1 eV, and their lifetimes, which would smooth peaks and dips, are left out.", "A reflectance is a flat surface's at normal incidence, and the colour is that of its mirror reflection in daylight. They and ε are means over polarisations. The film is free-standing and has that mean ε, and the sunlight is AM1.5G. The sphere is far smaller than the wavelength, and a value for a range is a mean over photon energy.", "The lowest plasmon is taken as the first energy at which ε₁ rises through zero with an ε₂ under 2, or under 5 if that zero is sharp. The strongest peak of energy loss can lie far higher. Over 8 eV ε₁ often grazes zero, so the plasmon can be many eV wide, and another zero could have counted. Its energy hasn't been tested against measurement.", "The remaining notes are on the crystal's structure and ground state.", "r²SCAN puts the magnetic metals Cr, Fe and Co too low in energy beside many of their compounds, so this crystal's energy above the hull may be too high."], "values": {"unscreened_plasma_energy_of_free_electrons_eV": 2.97, "lowest_plasmon_eV": 17.35, "interband_onset_eV": null, "reflectance_percent": {"450 nm": 43, "550 nm": 42, "633 nm": 47, "650 nm": 49}, "permittivity_at_633_nm": {"ε1": 1.1, "ε2": 14}, "interband_ε2": {"0.5 eV": 1.6, "0.75 eV": 28, "1 eV": 22, "1.25 eV": 14, "1.5 eV": 17, "2 eV": 14, "3 eV": 9.5, "5 eV": 6.7}, "colour_CIELAB": {"L*": 72, "a*": 2, "b*": 1, "C*": 2}, "sunlight_absorbed_by_an_opaque_piece_percent": 53, "daylight_through_a_10_nm_film_percent": 33, "absorption_of_a_small_sphere_in_water_um2_per_um3": {"400 to 700 nm": 18, "700 to 1350 nm": 6.0}, "mean_interband_ε2_from_800_to_2500_nm": 19}, "structure": {"origin_choice": 2, "cell": {"a": 10.962}, "sites": [["Ag", "8a", 0.125, 0.125, 0.125], ["Co", "16d", 0.5, 0.5, 0.5], ["Te", "32e", 0.267, 0.267, 0.267]], "relaxed_in": "r²SCAN", "starting_structure": "a calculated one, made by putting other elements into a structure from the Materials Project or the Crystallography Open Database and relaxing it with the learned potential PET-OMat"}, "ground_state": {"method": "r²SCAN", "program": "dft", "energy_above_hull_meV_per_atom": 10, "magnetic_order": "none"}, "notes_on_the_results": {"notes": ["The mean ε₁ first rises through zero at 0.50 eV, but with an ε₂ of 8.4 that is too damped to count as a plasmon. The lowest zero that is sharp, or has little loss, is the plasmon at 17.35 eV.", "Up to 8 eV, the mean ε₂ of the transitions between bands has local peaks of 40 at 0.8 eV, 20 at 1.7 eV and 7.7 at 6.1 eV. It is already over 1 at 0.3 eV, the lowest energy that is looked at, so no onset is given. A clear window, in which it stays under 1 just above the plasmon, is looked for only where the plasmon lies under 5 eV.", "Between 0.5 and 5 eV, a small sphere of it in water absorbs with its most prominent peak at 3.72 eV, where its cross-section for each volume is 48 μm² per μm³ and ε is −0.19 + 6.6i. The sphere's plasmon needs ε₁ near −3.5 and a small ε₂."]}, "run_times": {"this_property": ["r²SCAN single point with independent-particle optics (14 atoms, 6×6×6 k-mesh, 230 bands, k·p interpolation between the k-points): 95 s on 4 vCPUs (AMD EPYC)."]}}